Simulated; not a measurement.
{"material": "amorphous SiO₂/largely crystalline HfO₂ with an oxide layer of 75% Li and 25% Ba", "family": "dipole layers between amorphous silica and largely crystalline hafnia", "design": {"dopant": "Li", "codopant": "Ba", "share": 25}, "added_cations_1e14_per_cm2": {"Ba": 1.81, "Li": 5.44}, "method": "Learned potentials made this structure. NEP89 quenched the two films, and PET-MAD relaxed them, and then, with every mass set to 25 u, melted the middle of the stack at 5000 K, held it at 3200 K for 4.5 ps, cooled it to 1400 K in 9 ps and then to 100 K, and relaxed it. r²SCAN at 500 eV (PAW, Γ point, dipole correction) then relaxed it for up to 12 steps, towards 0.12 eV/Å. Atoms tagged 0 stayed where the potentials put them, and those tagged 2 moved as one body. The undoped stacks' and crystalline oxides' values were calculated beforehand in the DFT code, with the same PAW files. A threshold shift is the vacuum step of a blank, which is the same stack with a layer of HfO₂, less this stack's.", "check_against_measurements": "This method missed its check: for six elements, differences between mean shifts were 0.32 V off, where 0.25 was allowed and predicting no change gives 0.44. That supports a large change's direction, and not its size. The other quantities are unchecked. No measured shift was compared for Ba. No measured shift was compared for Li.", "limits": "There is no silicon channel, gate metal or fixed charge, and the layer was put at the interface by hand. The potentials have no explicit long-range electrostatics. PET-MAD's energies favour large dipoles more than r²SCAN's do, so it probably exaggerates differences between layers. The slab's free faces can set its gap. The melt's height is fixed by an assumed volume for each oxide, which the added thickness mostly repeats.", "note": "This is one small glass. Its step scatters from glass to glass by 0.6 to 1.2 V, depending on the layer, so only the mean of many is a prediction. A state's shares are as the DFT code divides it among the atoms, and another division would give other shares.", "zero_of_the_shifts": "The blank only adds HfO₂ to HfO₂, which should shift nothing, yet its vacuum step lies 0.26 ± 0.05 V from that of the stack with no layer, for an unknown cause. So the zero of these shifts is unsure by about that much, and those from the blank were mostly more negative than the measured ones.", "threshold_shift_of_all_cells_V": {"mean": -1.077, "standard_error": 0.077, "cells": 126, "mean_from_the_stack_with_no_layer": -0.805}, "r2SCAN": {"vacuum_step_hafnia_less_silica_eV": -0.015, "slab_gap_eV": 4.348, "highest_filled_state_shares": {"O": 0.95, "Si": 0.0, "Hf": 0.05, "Li": 0.0, "Ba": 0.0}, "lowest_empty_state_shares": {"O": 0.71, "Si": 0.22, "Hf": 0.01, "Li": 0.05, "Ba": 0.01}, "threshold_shift_V": -1.351, "largest_force_left_eV_per_angstrom": 0.112, "dopants": {"Ba": {"effective_coordination_number": 5.47, "oxygen_bond_angstrom": 2.664, "share_of_its_oxygens_on_Si": 0.5, "share_of_its_oxygens_on_Hf": 0.75}, "Li": {"effective_coordination_number": 3.01, "oxygen_bond_angstrom": 1.942, "share_of_its_oxygens_on_Si": 0.53, "share_of_its_oxygens_on_Hf": 0.6}}, "Si_O_Si_bridges": 40, "oxygens_on_one_Si": 16, "O_O_bonds": 0}, "structure_from_the_learned_potentials": {"cell_angstrom": [10.5, 10.5, 28.0], "elements": "O O O O O Si Si O Si Si Si Si O O O O O O Si O O O Si O Si Si O Si Si O O O O O O Si O O O O Si O O O O Si Si Si O O O Si Si Si O O O O O O O Si O O O Si O O Si Si O O Hf O O O Hf Hf O O O O Hf O O Hf O O Hf O Hf O O O Hf O O O O O Hf Hf O O O O O O O Hf O O O O O O O Hf Hf Hf Hf O O O O O Hf O O Hf Hf O O Hf Hf O O Hf Hf O Hf Hf O O Li Li Ba O Li Ba O Li O O Li O Li", "tags": "0001110111010010110000111011001110100011000101001010110000100111100011111221121121211121112222111222211222222112111211222111222222121121121112211111111111111", "positions_angstrom": [[0.65, 7.372, 8.613], [7.923, 1.244, 8.842], [8.606, 9.774, 5.829], [2.037, 2.903, 16.704], [2.691, 0.148, 10.928], [7.483, 7.006, 9.998], [7.054, 9.508, 6.271], [7.45, 5.677, 10.957], [8.082, 2.824, 9.192], [6.308, 4.503, 11.103], [3.577, 5.791, 7.204], [4.996, 7.93, 11.31], [9.646, 9.429, 8.136], [1.666, 3.479, 5.277], [6.321, 8.057, 10.343], [0.365, 2.667, 7.375], [1.99, 2.975, 13.791], [3.774, 7.221, 10.465], [6.63, 6.561, 7.007], [2.725, 1.775, 6.898], [2.504, 6.864, 6.605], [7.392, 6.573, 8.451], [10.348, 9.882, 15.711], [0.353, 1.27, 11.22], [5.824, 3.839, 14.28], [6.426, 0.661, 8.579], [5.518, 0.622, 9.861], [9.718, 2.392, 11.514], [10.016, 9.482, 6.568], [9.395, 3.806, 5.504], [9.41, 3.047, 10.07], [8.988, 7.655, 10.156], [4.648, 9.372, 11.956], [0.58, 0.2, 6.385], [2.88, 10.458, 13.667], [1.262, 1.297, 7.388], [8.175, 3.65, 7.817], [7.003, 2.709, 5.578], [6.866, 3.227, 10.221], [5.005, 4.933, 10.259], [0.353, 3.848, 6.228], [1.536, 0.612, 8.817], [5.041, 6.431, 7.295], [4.36, 3.394, 14.868], [3.737, 4.37, 6.458], [2.348, 8.955, 14.149], [5.783, 1.675, 5.887], [3.136, 2.977, 5.893], [6.837, 2.696, 14.893], [4.432, 2.27, 5.16], [4.33, 1.594, 12.358], [7.929, 3.869, 6.23], [3.511, 5.605, 10.177], [1.189, 0.204, 10.378], [6.676, 9.743, 7.844], [6.801, 7.912, 6.102], [5.627, 1.62, 7.521], [6.175, 0.134, 5.445], [10.348, 3.63, 12.368], [0.434, 5.36, 6.845], [0.163, 8.031, 6.152], [10.128, 8.433, 9.301], [0.446, 9.273, 10.408], [5.988, 3.907, 12.589], [1.968, 8.171, 12.857], [0.928, 6.899, 7.058], [2.892, 5.455, 8.635], [7.207, 5.324, 6.12], [3.689, 0.146, 12.242], [0.509, 3.59, 13.854], [2.546, 4.859, 11.181], [3.536, 5.858, 14.075], [6.918, 2.402, 17.35], [1.667, 0.188, 20.827], [10.412, 8.293, 22.837], [6.926, 6.299, 19.208], [5.202, 6.951, 14.427], [3.414, 1.604, 21.311], [8.471, 3.527, 17.972], [3.49, 1.476, 19.175], [6.916, 0.234, 22.782], [1.185, 9.032, 15.285], [10.412, 6.853, 21.314], [6.569, 8.324, 14.944], [3.327, 4.398, 18.866], [8.822, 5.417, 18.604], [5.163, 7.967, 21.024], [6.748, 9.315, 18.111], [7.33, 8.036, 16.672], [9.683, 0.015, 14.371], [5.164, 9.44, 22.412], [8.675, 5.439, 20.828], [3.414, 0.235, 22.784], [8.661, 7.965, 21.026], [3.713, 2.814, 17.746], [3.677, 9.461, 18.16], [8.488, 1.434, 16.517], [6.91, 8.293, 22.84], [5.163, 2.718, 21.02], [6.915, 5.483, 22.783], [5.164, 4.19, 22.411], [1.636, 5.802, 18.607], [0.024, 1.636, 19.114], [10.417, 5.484, 22.787], [3.414, 5.485, 22.785], [3.415, 8.295, 22.838], [8.675, 0.187, 20.828], [1.666, 5.437, 20.828], [10.416, 0.233, 22.785], [2.641, 4.606, 15.159], [0.249, 4.469, 17.999], [8.664, 2.716, 21.025], [3.506, 6.906, 19.188], [5.135, 1.33, 17.093], [6.767, 1.508, 19.131], [1.663, 7.966, 21.027], [0.775, 5.09, 14.374], [3.264, 7.885, 17.026], [3.412, 6.855, 21.313], [6.911, 6.854, 21.314], [1.664, 9.44, 22.413], [5.193, 6.992, 16.995], [5.547, 3.941, 17.621], [3.608, 8.364, 15.061], [5.169, 0.191, 20.827], [10.416, 3.043, 22.835], [8.664, 9.439, 22.413], [6.912, 3.044, 22.836], [1.667, 2.716, 21.023], [1.666, 4.189, 22.412], [10.325, 2.48, 17.375], [3.416, 3.044, 22.837], [5.477, 6.975, 12.493], [5.09, 5.664, 18.627], [6.913, 1.606, 21.312], [10.303, 6.67, 19.28], [2.65, 5.834, 16.761], [8.667, 4.189, 22.412], [5.277, 0.041, 18.678], [9.164, 8.964, 16.367], [8.554, 1.608, 14.465], [10.415, 1.602, 21.311], [5.165, 5.44, 20.826], [1.518, 7.82, 17.956], [3.416, 1.793, 14.242], [3.166, 3.35, 12.22], [0.677, 6.401, 11.996], [10.008, 2.866, 14.921], [5.968, 1.636, 11.366], [9.63, 9.463, 18.797], [0.397, 0.466, 16.804], [1.744, 0.801, 18.911], [8.356, 6.395, 17.008], [8.497, 1.833, 12.404], [3.785, 0.906, 9.42], [6.237, 5.297, 14.791], [2.385, 8.736, 19.376]]}, "structure_after_r2SCAN": {"cell_angstrom": [10.5, 10.5, 28.0], "elements": "O O O O O Si Si O Si Si Si Si O O O O O O Si O O O Si O Si Si O Si Si O O O O O O Si O O O O Si O O O O Si Si Si O O O Si Si Si O O O O O O O Si O O O Si O O Si Si O O Hf O O O Hf Hf O O O O Hf O O Hf O O Hf O Hf O O O Hf O O O O O Hf Hf O O O O O O O Hf O O O O O O O Hf Hf Hf Hf O O O O O Hf O O Hf Hf O O Hf Hf O O Hf Hf O Hf Hf O O Li Li Ba O Li Ba O Li O O Li O Li", "tags": "0001110111010010110000111011001110100011000101001010110000100111100011111221121121211121112222111222211222222112111211222111222222121121121112211111111111111", "positions_angstrom": [[0.65, 7.372, 8.613], [7.923, 1.244, 8.842], [8.606, 9.774, 5.829], [2.382, 2.783, 16.624], [2.741, 0.076, 10.909], [7.512, 6.997, 9.998], [7.054, 9.508, 6.271], [7.438, 5.66, 10.936], [8.104, 2.824, 9.194], [6.306, 4.48, 11.107], [3.577, 5.791, 7.204], [5.066, 7.951, 11.286], [9.646, 9.429, 8.136], [1.666, 3.479, 5.277], [6.394, 8.087, 10.325], [0.365, 2.667, 7.375], [2.211, 3.002, 13.687], [3.888, 7.252, 10.376], [6.63, 6.561, 7.007], [2.725, 1.775, 6.898], [2.504, 6.864, 6.605], [7.392, 6.573, 8.451], [10.581, 9.786, 15.534], [0.469, 1.332, 11.19], [6.029, 3.758, 14.291], [6.426, 0.661, 8.579], [5.503, 0.617, 9.845], [9.837, 2.461, 11.475], [10.016, 9.482, 6.568], [9.395, 3.806, 5.504], [9.455, 3.07, 10.028], [9.018, 7.637, 10.158], [4.786, 9.417, 11.898], [0.58, 0.2, 6.385], [3.034, 10.393, 13.655], [1.262, 1.297, 7.388], [8.175, 3.65, 7.817], [7.003, 2.709, 5.578], [6.878, 3.222, 10.202], [4.95, 4.864, 10.324], [0.353, 3.848, 6.228], [1.536, 0.612, 8.817], [5.041, 6.431, 7.295], [4.601, 3.311, 15.0], [3.737, 4.37, 6.458], [2.624, 8.838, 14.093], [5.783, 1.675, 5.887], [3.136, 2.977, 5.893], [7.079, 2.617, 14.822], [4.432, 2.27, 5.16], [4.359, 1.606, 12.31], [7.929, 3.869, 6.23], [3.502, 5.654, 10.184], [1.237, 0.202, 10.384], [6.676, 9.743, 7.844], [6.801, 7.912, 6.102], [5.627, 1.62, 7.521], [6.175, 0.134, 5.445], [10.513, 3.693, 12.306], [0.434, 5.36, 6.845], [0.163, 8.031, 6.152], [10.141, 8.436, 9.306], [0.454, 9.287, 10.417], [6.037, 3.837, 12.584], [2.413, 8.035, 12.763], [0.928, 6.899, 7.058], [2.892, 5.455, 8.635], [7.207, 5.324, 6.12], [3.772, 0.135, 12.203], [0.722, 3.597, 13.772], [2.484, 5.015, 11.207], [3.85, 5.704, 14.05], [7.344, 2.335, 17.317], [2.128, 0.101, 20.749], [10.872, 8.207, 22.759], [7.375, 6.237, 19.107], [5.473, 6.873, 14.403], [3.875, 1.518, 21.232], [8.93, 3.429, 17.902], [3.957, 1.459, 19.081], [7.377, 0.148, 22.704], [1.327, 8.832, 15.065], [10.873, 6.766, 21.236], [6.914, 8.174, 14.872], [3.753, 4.321, 18.701], [9.27, 5.326, 18.511], [5.624, 7.881, 20.945], [7.128, 9.194, 18.038], [7.67, 7.872, 16.614], [9.877, -0.084, 14.207], [5.625, 9.354, 22.334], [9.136, 5.353, 20.75], [3.874, 0.149, 22.705], [9.121, 7.879, 20.948], [4.144, 2.733, 17.578], [4.096, 9.417, 18.158], [8.832, 1.342, 16.422], [7.371, 8.207, 22.762], [5.624, 2.632, 20.942], [7.376, 5.397, 22.704], [5.625, 4.104, 22.333], [2.046, 5.728, 18.548], [0.486, 1.522, 18.994], [10.877, 5.398, 22.709], [3.875, 5.399, 22.707], [3.875, 8.209, 22.76], [9.136, 0.101, 20.75], [2.127, 5.351, 20.75], [10.877, 0.147, 22.707], [2.853, 4.565, 15.146], [0.686, 4.393, 17.908], [9.125, 2.63, 20.947], [3.946, 6.814, 19.102], [5.587, 1.238, 17.024], [7.227, 1.416, 19.071], [2.124, 7.879, 20.949], [0.979, 5.073, 14.37], [3.68, 7.835, 17.054], [3.873, 6.769, 21.234], [7.372, 6.768, 21.236], [2.125, 9.354, 22.335], [5.583, 6.878, 16.913], [5.996, 3.867, 17.56], [3.877, 8.303, 15.052], [5.629, 0.105, 20.749], [10.876, 2.957, 22.756], [9.125, 9.353, 22.334], [7.373, 2.958, 22.758], [2.127, 2.63, 20.945], [2.127, 4.103, 22.334], [10.754, 2.374, 17.267], [3.877, 2.957, 22.759], [5.56, 6.996, 12.46], [5.533, 5.561, 18.566], [7.374, 1.52, 21.234], [10.731, 6.586, 19.198], [2.971, 5.828, 16.687], [9.128, 4.103, 22.334], [5.723, -0.028, 18.615], [9.437, 8.888, 16.269], [8.793, 1.543, 14.403], [10.876, 1.516, 21.233], [5.626, 5.354, 20.748], [1.937, 7.814, 17.943], [3.55, 1.774, 14.212], [3.296, 3.437, 12.135], [0.658, 6.541, 12.174], [10.272, 2.791, 14.812], [5.97, 1.659, 11.337], [10.048, 9.384, 18.674], [0.718, 0.379, 16.565], [2.232, 0.795, 18.926], [8.796, 6.276, 16.903], [8.645, 1.879, 12.364], [3.773, 0.733, 9.34], [6.524, 5.218, 14.717], [2.769, 8.751, 19.36]]}, "run_times": ["melt and quench of 2 cells with the learned potential PET-MAD, 64 runs (157 atoms): 1,957 to 4,808 s each on 4 vCPUs (AMD EPYC, Intel Xeon).", "r²SCAN relaxation, 126 runs (157 atoms): 85 to 944 s each on 16 vCPUs (AMD EPYC, Intel Xeon).", "HSE06 single point, 4 runs (157 atoms): 383 to 562 s each on 16 vCPUs (AMD EPYC)."]}